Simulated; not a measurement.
{"formula": "NbMo8", "space_group": "I4/mmm", "property": "electric field gradients and quadrupole couplings", "method": {"name": "r²SCAN", "program": "dft", "known_error": "In our tests on 74 crystals, 83 quadrupole couplings of various elements lay typically 10% from the measured ones, and within 25% four times in five, though small ones can be far off."}, "notes": ["The gradients are for atoms at rest. Vzz is the tensor's principal value of largest size. A coupling is the size of eQVzz/h, for the isotope's tabulated quadrupole moment Q (Stone, IAEA, INDC(NDS)-0833, 2021). A site's number counts its element's sites in the structure's order."], "caution": "Some of these results are doubtful; see the notes after them.", "values": {"sites": {"Nb": {"Vzz_1e21_V_per_m2": -0.93, "asymmetry": 0.0, "Vzz_axis": "along c", "isotope": "93Nb", "quadrupole_coupling_size_MHz": 7.21, "highest_NQR_line_MHz": 1.2}, "Mo1": {"Vzz_1e21_V_per_m2": 0.84, "asymmetry": 0.52, "isotope": "95Mo", "quadrupole_coupling_size_MHz": 0.446, "highest_NQR_line_MHz": 0.128}, "Mo2": {"Vzz_1e21_V_per_m2": -0.64, "asymmetry": 0.62, "isotope": "95Mo", "quadrupole_coupling_size_MHz": 0.34, "highest_NQR_line_MHz": 0.096}}}, "structure": {"cell": {"a": 9.503, "c": 3.167}, "sites": [["Nb", "2a", 0, 0, 0], ["Mo", "8h", 0.331, 0.331, 0], ["Mo", "8i", 0.3346, 0, 0]], "relaxed_in": "r²SCAN", "starting_structure": "a calculated one from the Open Quantum Materials Database"}, "ground_state": {"method": "r²SCAN", "program": "dft", "energy_above_hull_meV_per_atom": 2, "magnetic_order": "none"}, "notes_on_the_results": {"notes": ["At Nb, a coarser mesh of k-points changes the gradient by 11%.", "By Löwdin's projections, Nb's d orbitals hold 4.27 electrons, and dxy + dx²−y² − (dxz + dyz)/2 − dz² is −0.01, with z along the axis of Vzz. These counts move charge from anions to cations, so they compare only between sites with like neighbours, and to about 0.03 electron. A positive imbalance makes Vzz more positive, but uneven p orbitals, which aren't counted, often outweigh it.", "At Mo1 and Mo2, a coarser mesh of k-points may change the gradient by up to a quarter, or by 0.04 × 10²¹ V/m² where it is small."]}, "run_times": {"this_property": ["r²SCAN single point with electric field gradients (9 atoms, 2,592 k-points): 14 s on 16 vCPUs (AMD EPYC).", "r²SCAN single point with electric field gradients (9 atoms, 1,280 k-points): 23 s on 4 vCPUs (AMD EPYC).", "r²SCAN single point (9 atoms, 648 k-points): 22 s on 4 vCPUs (AMD EPYC).", "Together these used 6.7 vCPU-minutes."]}}